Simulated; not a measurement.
{"formula": "Bi2O3", "space_group": "P2_1/c", "property": "relaxed structure and ground state", "method": {"name": "vdW-DF2", "program": "VASP 6.6.1", "in_general": "The crystal is relaxed with density functional theory in VASP, a plane-wave PAW code, using vdW-DF2, a nonlocal van der Waals functional, with spin. DFT starts from a learned potential's guess (PET-MAD or PET-OMat) where that lies near the starting structure, and from the starting structure too where the guess goes far. A few collinear magnetic orders are tried wherever a moment survives, and the relaxation keeps the starting symmetry unless such an order lowers it. All this is at 0 K, for perfectly ordered crystals, without zero-point energy, spin–orbit coupling or a Hubbard U. VASP gives the energies, forces and stresses, and our own optimiser moves the atoms and the cell, with the stress corrected for the finite cutoff.", "caveats": ["Spin–orbit coupling, which is left out, may narrow this gap. In our tests on 266 insulators with bismuth, pooled over methods from PBE and r²SCAN to hybrids and G₀W₀, it took 0.45 eV off the gap in the median, and up to 1.7."]}, "values": {"volume_Å3_per_atom": 18.32, "density_g_per_cm3": 8.45, "formation_energy_eV_per_atom": -1.388, "band_gap_eV": 2.21, "least_direct_gap_eV": 2.44, "magnetic_order": "none"}, "structure": {"cell": {"a": 6.096, "b": 8.464, "c": 7.702, "beta": 112.76}, "sites": [["Bi", "4e", 0.0275, 0.1829, 0.3627], ["Bi", "4e", 0.4637, 0.5378, 0.7246], ["O", "4e", 0.2297, 0.5315, 0.985], ["O", "4e", 0.2661, 0.554, 0.3754], ["O", "4e", 0.2774, 0.2013, 0.2058]], "relaxed_in": "vdW-DF2", "starting_structure": "a measured one from the Crystallography Open Database", "before_relaxation": {"space_group": "P2_1/c", "cell": {"a": 5.844, "b": 8.157, "c": 7.503, "beta": 112.97}, "sites": [["Bi", "4e", 0.0227, 0.1837, 0.3615], ["Bi", "4e", 0.4599, 0.5426, 0.7238], ["O", "4e", 0.232, 0.5283, 0.9894], ["O", "4e", 0.2649, 0.5477, 0.3728], ["O", "4e", 0.2771, 0.1957, 0.2074]]}}, "measured": ["Measured at an unlisted temperature: a = 5.844 Å, b = 8.157 Å, c = 7.503 Å and β = 112.97° (Ivanov et al., Powder Diffraction 16, 227, 2001; COD 1526458). The relaxed volume is 11.3% larger. In the measured cell, the relaxed fractional coordinates put every atom within 0.06 Å of its measured place."], "notes_on_the_results": {"notes": ["Relaxed Bi₂O₃: space group P2_1/c, 20 atoms in the primitive cell, 18.32 Å³ per atom, 8.45 g/cm³", "Neighbours: Bi1 has 5 O (3 at 2.19 to 2.29 and 2 at 2.63 to 2.67 Å). Bi2 has 6 O at 2.21 to 2.88 Å. O1 has 4 Bi at 2.19 to 2.88 Å. O2 has 3 Bi (1 at 2.21, 1 at 2.28 and 1 at 2.49 Å). O3 has 4 Bi (2 at 2.29 to 2.30 and 2 at 2.65 to 2.67 Å, the nearest two 109° apart). The shortest Bi–Bi distance is 3.67 Å.", "Formation energy: −1.388 eV per atom, from rhombohedral Bi (space group R-3m) and O₂ molecules.", "Magnetism: no moments survive from a start with parallel spins.", "Band gap (vdW-DF2): 2.21 eV, indirect, from a point near k = (0.17, 0, −0.51) to Γ. The least direct gap is 2.44 eV, at a point near k = (0.3, 0, 0.23). Spin–orbit coupling, which is left out, may narrow this gap. In our tests on 266 insulators with bismuth, pooled over methods from PBE and r²SCAN to hybrids and G₀W₀, it took 0.45 eV off the gap in the median, and up to 1.7. Here k is in the reciprocal axes of the conventional cell."]}, "run_times": {"this_calculation": ["VASP, vdW-DF2 single point (20 atoms, 20 k-points, spin-polarised, light settings): 2.3 min on 32 vCPUs (Intel Xeon).", "The learned potential PET-OMat, finite-difference Hessian to precondition DFT's relaxation, 2 runs (20 atoms): 10 to 12 s each on 4 vCPUs (Intel Xeon).", "VASP, vdW-DF2 relaxation, 2 runs (20 atoms): 7.0 min (60 k-points, 3 steps) and 7.2 min (20 k-points, 7 steps) on 32 vCPUs (Intel Xeon).", "VASP, vdW-DF2 single point with band energies (20 atoms, 24 k-points, bands at 157 k-points): 9.6 min on 32 vCPUs (AMD EPYC).", "Together these used 14 vCPU-hours."]}}